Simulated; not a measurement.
{"formula": "Mn5B6", "space_group": "Cmmm", "property": "shifts of the vibrations at Γ with pressure", "method": {"name": "harmonic modes at Γ, from force constants by displacements in r²SCAN, in cells with 2% less and more volume, with the shape and atoms relaxed, in the same magnetic order", "program": "The DFT code, with our own scripts for the modes and their slopes", "known_error": "In our only test on a metal, Sb, the slope was nearly twice the measured one, while in 14 insulators without moments, half of 62 measured slopes, all under 10 cm⁻¹ per GPa, were met within 0.4."}, "notes": ["A Grüneisen parameter is −d ln ν/d ln V, and a slope is that times the frequency over the bulk modulus, both at zero pressure and 0 K.", "In our tests, two codes' Grüneisen parameters differed by up to 0.15 for lines above 170 cm⁻¹, and mostly by up to 0.4 for those from 90 to 150, and none under 90 was compared. For a line near 90 cm⁻¹ that pressure softens fast, they were −5.9 and −4.4.", "In our tests on 20 non-magnetic metals in r²SCAN, 1.5 times the k-points along each axis changed the highest line's Grüneisen parameter by 3% or less in 18, and by 10 and 14% in the other two.", "The k-points can move a metal's low modes far: in our tests a denser mesh raised one by half in one metal, and made a large imaginary one real in another.", "The remaining notes are on the crystal's structure and ground state.", "r²SCAN can give a metal moments that are too large, or that the real one lacks, and can choose the wrong order."], "caution": "Some of these results are doubtful; see the notes after them.", "structure": {"cell": {"a": 2.944, "b": 20.538, "c": 2.99}, "sites": [["Mn", "2a", 0, 0, 0], ["Mn", "4i", 0, 0.3827, 0], ["Mn", "4j", 0, 0.1957, 0.5], ["B", "4i", 0, 0.2751, 0], ["B", "4j", 0, 0.0889, 0.5], ["B", "4j", 0, 0.4582, 0.5]], "relaxed_in": "r²SCAN", "starting_structure": "a calculated one, made by putting other elements into a structure from the Materials Project or the Crystallography Open Database and relaxing it with the learned potential PET-OMat"}, "values": {"highest_mode_slope_cm-1_per_GPa": 5.5, "highest_mode_gruneisen_parameter": 1.47, "least_gruneisen_parameter_of_modes_from_50_cm-1": 1.1, "modes": [{"frequency_cm-1": 154, "symmetry": "B1u", "allowed_in": "infrared", "gruneisen_parameter": 1.3, "slope_cm-1_per_GPa": 0.8, "kinetic_energy_and_motion": "Mn 86%"}, {"frequency_cm-1": 163, "symmetry": "B3u", "allowed_in": "infrared", "gruneisen_parameter": 1.1, "slope_cm-1_per_GPa": 0.7, "kinetic_energy_and_motion": "Mn 85%, B 15%"}, {"frequency_cm-1": 164, "symmetry": "B3g", "allowed_in": "Raman", "gruneisen_parameter": 1.6, "slope_cm-1_per_GPa": 1.1, "kinetic_energy_and_motion": "Mn 88%"}, {"frequency_cm-1": 173, "symmetry": "B1g", "allowed_in": "Raman", "gruneisen_parameter": 1.24, "slope_cm-1_per_GPa": 0.9, "kinetic_energy_and_motion": "Mn 91%"}, {"frequency_cm-1": 228, "symmetry": "B2u", "allowed_in": "infrared", "gruneisen_parameter": 1.48, "slope_cm-1_per_GPa": 1.4, "kinetic_energy_and_motion": "Mn 95%"}, {"frequency_cm-1": 235, "symmetry": "B3u", "allowed_in": "infrared", "gruneisen_parameter": 1.53, "slope_cm-1_per_GPa": 1.5, "kinetic_energy_and_motion": "Mn 98%"}, {"frequency_cm-1": 242, "symmetry": "B1u", "allowed_in": "infrared", "gruneisen_parameter": 1.52, "slope_cm-1_per_GPa": 1.6, "kinetic_energy_and_motion": "Mn 96%"}, {"frequency_cm-1": 249, "symmetry": "B3g", "allowed_in": "Raman", "gruneisen_parameter": 1.37, "slope_cm-1_per_GPa": 1.4, "kinetic_energy_and_motion": "Mn 97%"}, {"frequency_cm-1": 251, "symmetry": "Ag", "allowed_in": "Raman", "gruneisen_parameter": 1.46, "slope_cm-1_per_GPa": 1.6, "kinetic_energy_and_motion": "Mn 97%"}, {"frequency_cm-1": 253, "symmetry": "B1g", "allowed_in": "Raman", "gruneisen_parameter": 1.6, "slope_cm-1_per_GPa": 1.7, "kinetic_energy_and_motion": "Mn 99%"}, {"frequency_cm-1": 326, "symmetry": "B2u", "allowed_in": "infrared", "gruneisen_parameter": 1.65, "slope_cm-1_per_GPa": 2.3, "kinetic_energy_and_motion": "Mn 97%"}, {"frequency_cm-1": 331, "symmetry": "Ag", "allowed_in": "Raman", "gruneisen_parameter": 1.77, "slope_cm-1_per_GPa": 2.5, "kinetic_energy_and_motion": "Mn 99%"}, {"frequency_cm-1": 455, "symmetry": "B2u", "allowed_in": "infrared", "gruneisen_parameter": 1.79, "slope_cm-1_per_GPa": 3.4, "kinetic_energy_and_motion": "B 88%"}, {"frequency_cm-1": 460, "symmetry": "B3u", "allowed_in": "infrared", "gruneisen_parameter": 1.46, "slope_cm-1_per_GPa": 2.8, "kinetic_energy_and_motion": "B 80%, Mn 20%"}, {"frequency_cm-1": 480, "symmetry": "B1g", "allowed_in": "Raman", "gruneisen_parameter": 1.32, "slope_cm-1_per_GPa": 2.7, "kinetic_energy_and_motion": "B 92%"}, {"frequency_cm-1": 481, "symmetry": "B3u", "allowed_in": "infrared", "gruneisen_parameter": 1.62, "slope_cm-1_per_GPa": 3.3, "kinetic_energy_and_motion": "B 84%, Mn 16%"}, {"frequency_cm-1": 497, "symmetry": "B3g", "allowed_in": "Raman", "gruneisen_parameter": 1.63, "slope_cm-1_per_GPa": 3.4, "kinetic_energy_and_motion": "B 89%"}, {"frequency_cm-1": 498, "symmetry": "B1u", "allowed_in": "infrared", "gruneisen_parameter": 1.66, "slope_cm-1_per_GPa": 3.5, "kinetic_energy_and_motion": "B 86%"}, {"frequency_cm-1": 501, "symmetry": "B2u", "allowed_in": "infrared", "gruneisen_parameter": 1.8, "slope_cm-1_per_GPa": 3.8, "kinetic_energy_and_motion": "B 86%"}, {"frequency_cm-1": 525, "symmetry": "B1u", "allowed_in": "infrared", "gruneisen_parameter": 1.16, "slope_cm-1_per_GPa": 2.6, "kinetic_energy_and_motion": "B 93%"}, {"frequency_cm-1": 530, "symmetry": "B3g", "allowed_in": "Raman", "gruneisen_parameter": 1.32, "slope_cm-1_per_GPa": 3.0, "kinetic_energy_and_motion": "B 97%"}, {"frequency_cm-1": 540, "symmetry": "B3g", "allowed_in": "Raman", "gruneisen_parameter": 1.56, "slope_cm-1_per_GPa": 3.5, "kinetic_energy_and_motion": "B 99%"}, {"frequency_cm-1": 547, "symmetry": "B1u", "allowed_in": "infrared", "gruneisen_parameter": 1.76, "slope_cm-1_per_GPa": 4.1, "kinetic_energy_and_motion": "B 85%"}, {"frequency_cm-1": 556, "symmetry": "Ag", "allowed_in": "Raman", "gruneisen_parameter": 1.61, "slope_cm-1_per_GPa": 3.8, "kinetic_energy_and_motion": "B 96%"}, {"frequency_cm-1": 649, "symmetry": "Ag", "allowed_in": "Raman", "gruneisen_parameter": 1.52, "slope_cm-1_per_GPa": 4.2, "kinetic_energy_and_motion": "B 99%; stretches B–B"}, {"frequency_cm-1": 701, "symmetry": "B2u", "allowed_in": "infrared", "gruneisen_parameter": 1.14, "slope_cm-1_per_GPa": 3.4, "kinetic_energy_and_motion": "B 99%; stretches B–B"}, {"frequency_cm-1": 749, "symmetry": "B1g", "allowed_in": "Raman", "gruneisen_parameter": 1.13, "slope_cm-1_per_GPa": 3.6, "kinetic_energy_and_motion": "B 99%; stretches B–B"}, {"frequency_cm-1": 808, "symmetry": "B1g", "allowed_in": "Raman", "gruneisen_parameter": 1.33, "slope_cm-1_per_GPa": 4.5, "kinetic_energy_and_motion": "B 99%; stretches B–B"}, {"frequency_cm-1": 822, "symmetry": "B3u", "allowed_in": "infrared", "gruneisen_parameter": 1.26, "slope_cm-1_per_GPa": 4.4, "kinetic_energy_and_motion": "B 99%; stretches B–B"}, {"frequency_cm-1": 884, "symmetry": "Ag", "allowed_in": "Raman", "gruneisen_parameter": 1.47, "slope_cm-1_per_GPa": 5.5, "kinetic_energy_and_motion": "B 100%; stretches B–B"}], "bulk_modulus_GPa": 237, "percent_change_of_axes_for_1_percent_of_volume": {"a": 0.26, "b": 0.32, "c": 0.43}}, "ground_state": {"method": "r²SCAN", "program": "dft", "energy_above_hull_meV_per_atom": 17, "magnetic_order": "ferromagnetic"}, "notes_on_the_results": {"notes": ["If it's really a metal, free electrons largely hide the infrared lines.", "A separate calculation of its harmonic spectrum, by frozen waves, found no imaginary mode at its own wavevectors."]}, "run_times": {"this_property": ["r²SCAN relaxation in a fixed cell, 6 runs (11 atoms, 1,040 k-points, spin-polarised): from 16 s (1 step) to 33 s (3 steps) on 16 vCPUs (AMD EPYC), summing to 2.5 min.", "r²SCAN finite-difference Γ-point phonons with their ground state, 3 runs (11 atoms, 1,040 k-points, spin-polarised): 11 to 14 min each on 16 vCPUs (Intel Xeon), summing to 38 min.", "Together these used 11 vCPU-hours."]}}